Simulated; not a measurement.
{"formula": "Cu2MgSnTe4", "space_group": "I-4", "property": "orbital make-up of the electronic states", "method": {"name": "r²SCAN+rVV10, with Löwdin's projections of the states", "program": "our DFT code", "known_error": "In our tests on 61 crystals, our DFT code and VASP agreed within 0.05 eV on a centre and 1 point on a share nine times in ten, but another choice of orbitals often changes a share by 10 to 60% of itself, and typically moves a centre by 0.1 eV, or by 0.3 for an early metal's d and 0.7 for a metal's p."}, "notes": ["Our DFT code projects the states on free atoms' orbitals, made orthogonal by Löwdin's method, and our own script averages over energy, so counts and shares are approximate.", "A shell's centre is the mean energy of the middle 80% of its filled states, over all its element's atoms, and its marks are the means around their 10% and 90% points. Its count includes its share of the bonds, so a formally empty shell has one too.", "Energies are from the valence-band top, and states are counted down to −12 eV, or −17 for Sn 5s, Sn 5p, Te 5s and Te 5p. A shell may have gaps between its marks, so its centre is a mean and needn't be a level. Weight in a distant band can pull a mark far out, and the centre too.", "The shares of the highest filled and the lowest empty state are means over any states that are degenerate with them. Those within 0.3 eV can differ, since a flatter band nearby can outweigh that state.", "The rest of the states lies in shells that aren't named, such as most elements' outer s, or in no orbital, as between the atoms. Most metals' empty p shells aren't projected on, so their neighbours' counts and shares take in part of that weight.", "These states are calculated without spin–orbit coupling, which would split Sn 5p and Te 5p, and could mix or swap the make-up of the band edges.", "The remaining notes are on the crystal's structure and ground state.", "The ground state's two gaps alone don't show whether spin–orbit coupling has inverted the bands.", "r²SCAN+rVV10 puts Cu's and Ag's filled d levels too high, so such a compound's gap is typically 0.6 to 1.1 eV too narrow, and can close.", "With spin–orbit coupling a gap in r²SCAN+rVV10 is usually too narrow, unless the bands are inverted, so it needn't be nearer the real one than the gap without."], "structure": {"cell": {"a": 6.178, "c": 12.358}, "sites": [["Cu", "2a", 0, 0, 0], ["Cu", "2c", 0, 0.5, 0.25], ["Mg", "2b", 0, 0, 0.5], ["Sn", "2d", 0, 0.5, 0.75], ["Te", "8g", 0.2196, 0.2509, 0.1233]], "relaxed_in": "r²SCAN+rVV10", "starting_structure": "a calculated one from the Open Quantum Materials Database"}, "values": {"filled_shells": {"Cu 3d": {"electrons_per_atom": 9.8, "centre_eV": -2.26, "lower_mark_eV": -3.4, "upper_mark_eV": -1.1}, "Sn 5s": {"electrons_per_atom": 1.4, "centre_eV": -8.3, "lower_mark_eV": -12.3, "upper_mark_eV": -5.0}, "Sn 5p": {"electrons_per_atom": 2.2, "centre_eV": null, "lower_mark_eV": null, "upper_mark_eV": -1.6}, "Te 5s": {"electrons_per_atom": 1.8, "centre_eV": -11.65, "lower_mark_eV": -12.3, "upper_mark_eV": -8.3}, "Te 5p": {"electrons_per_atom": 4.7, "centre_eV": -3.1, "lower_mark_eV": -5.1, "upper_mark_eV": -0.9}}, "shares_within_0.3_eV_of_the_valence_band_top_percent": {"Te 5p": 63, "Cu 3d": 31, "Sn 5p": 1, "Te 5s": 1, "the rest": 4}, "shares_within_0.3_eV_of_the_conduction_band_bottom_percent": {"Te 5p": 55, "Sn 5s": 24, "Cu 3d": 8, "Te 5s": 5, "Sn 5p": 1, "the rest": 8}, "shares_of_the_highest_filled_state_percent": {"Te 5p": 66, "Cu 3d": 29, "Te 5s": 1, "the rest": 3}, "shares_of_the_lowest_empty_state_percent": {"Te 5p": 52, "Sn 5s": 26, "Cu 3d": 8, "Te 5s": 5, "the rest": 9}}, "ground_state": {"method": "r²SCAN+rVV10", "program": "our DFT code", "energy_above_hull_meV_per_atom": 30, "magnetic_order": "none"}, "notes_on_the_results": {"notes": ["Part of Sn 5p lies far down, among the s bands, which pull its lower mark down to −11.6 eV, and can pull its centre too, which comes out at −4.66 eV, so neither is given as a value."]}, "run_times": {"this_property": ["Our DFT code, r²SCAN+rVV10 single point with density of states (8 atoms, 6×6×6 k-mesh, 10×10×10 k-mesh for the density of states): 39 s on 16 vCPUs (AMD EPYC)."]}}